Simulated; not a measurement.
{"formula": "C13H9Cu2N3O4", "space_group": "Pc", "property": "refractive index and optical absorption", "method": {"name": "r²SCAN+rVV10 by independent particles, moved to HSE06's gap, without excitons, local fields, phonons or spin–orbit coupling", "program": "dft", "known_error": "In our tests on 54 crystals with direct gaps over 1.2 eV, it missed the refractive index measured below the gap by 3% on average, while Abbe numbers were about a quarter too high, and absorption near the edge was often only half the measured."}, "notes": ["Local fields, which are strong in a molecule or a molecular ion, would lower the index most along its bonds, and can halve the birefringence, though they hardly changed a carbonate's.", "The onsets share the error of HSE06's gap. In our tests on 80 compounds of Cu or Ag, HSE06 missed the measured gap by 0.35 eV on average, and was usually too narrow.", "Coordinates of k are in the reciprocal axes of the conventional cell.", "The remaining notes are on the crystal's structure and ground state.", "r²SCAN binds monovalent Cu in oxides too weakly against divalent Cu and the metal, by about 0.1 eV for each Cu atom in our test against measurement. So it makes Cu₂O unstable against CuO and Cu, though the real one is stable.", "r²SCAN+rVV10 puts Cu's and Ag's filled d levels too high, so such a compound's gap is typically 0.6 to 1.1 eV too narrow, and can close."], "caution": "The crystal's structure or ground state is in some doubt; see the notes after the results.", "structure": {"cell": {"a": 10.385, "b": 5.202, "c": 12.101, "beta": 106.74}, "sites": [["Cu", "2a", 0, 0.0662, 0], ["Cu", "2a", 0.3122, 0.4244, 0.1914], ["C", "2a", 0.124, 0.1694, 0.5699], ["C", "2a", 0.3196, 0.1082, 0.3823], ["C", "2a", 0.3657, 0.0842, 0.9626], ["C", "2a", 0.4682, 0.2455, 0.9514], ["C", "2a", 0.4687, 0.0103, 0.7817], ["C", "2a", 0.5184, 0.2098, 0.8575], ["C", "2a", 0.5243, 0.4473, 0.0399], ["C", "2a", 0.7934, 0.0609, 0.1426], ["C", "2a", 0.8044, 0.2894, 0.3273], ["C", "2a", 0.8532, 0.2605, 0.2323], ["C", "2a", 0.8531, 0.4871, 0.4044], ["C", "2a", 0.9544, 0.4262, 0.222], ["C", "2a", 0.9992, 0.3824, 0.8034], ["O", "2a", 0.4914, 0.4599, 0.13], ["O", "2a", 0.6103, 0.4009, 0.5141], ["O", "2a", 0.7059, 0.0847, 0.6645], ["O", "2a", 0.8281, 0.0532, 0.0517], ["N", "2a", 0.2012, 0.3283, 0.6143], ["N", "2a", 0.3717, 0.1486, 0.2938], ["N", "2a", 0.9476, 0.6522, 0.3925], ["H", "2a", 0.0771, 0.2495, 0.797], ["H", "2a", 0.2401, 0.2368, 0.3888], ["H", "2a", 0.3215, 0.1063, 0.033], ["H", "2a", 0.5086, 0.0261, 0.2099], ["H", "2a", 0.5966, 0.3314, 0.8436], ["H", "2a", 0.6526, 0.2585, 0.5821], ["H", "2a", 0.7276, 0.1631, 0.3406], ["H", "2a", 0.8141, 0.4813, 0.977], ["H", "2a", 0.9983, 0.4103, 0.1512]], "relaxed_in": "r²SCAN+rVV10", "starting_structure": "a measured one from the Crystallography Open Database"}, "values": {"refractive_index_at_long_wavelengths": 1.87, "electronic_permittivity": 3.5, "refractive_index_at_589_nm": 1.95, "refractive_index_at_589_nm_by_polarisation": {"at 36° from a": 1.84, "along b": 1.97, "at 20° from c": 2.03}, "birefringence_at_long_wavelengths": 0.162, "birefringence_at_589_nm": 0.187, "abbe_number": 12, "onset_of_direct_absorption_at_1_per_μm_eV": 3.01, "onset_above_band_gap_eV": 0.14, "onset_of_direct_absorption_at_10_per_μm_eV": 3.33, "direct_absorption_at_589_nm_per_μm": 0, "efficiency_of_an_ideal_solar_cell_0.5_μm_thick_by_direct_absorption_percent": 4.7}, "ground_state": {"method": "r²SCAN+rVV10", "program": "dft", "energy_above_hull_meV_per_atom": 237, "magnetic_order": "none"}, "notes_on_the_results": {"notes": ["Every transition is moved up by 1.25 eV, which makes the least direct gap 2.87 eV, as in HSE06. That is also its band gap.", "The transition across r²SCAN+rVV10's least direct gap, at the zone-boundary point k = (0.5, 0, 0), is weak: its Kane energy 2|p|²/m is 0.01 eV, as a mean over polarisations. That is summed over the 2 transitions within about 0.03 eV of the lowest. The first transition at that point whose mean Kane energy is 1 eV or more lies 2.92 eV higher.", "Some polarisation reaches 1 per μm at 2.96 eV, and at 3.05 eV all of them do, a spread of 0.09 eV. The first polarisation lies along b and the last at 18° from c, 90° apart.", "Up to 10 eV, the mean ε₂, smoothed by 0.1 eV, has peaks of 2.7 at 3.9 eV, 5.5 at 6.4 eV, 2.1 at 7.7 eV and 1.5 at 9.3 eV.", "Sunlight (AM1.5G) offers 2.6 mA/cm² above the band gap of 2.87 eV, of which a film 500 nm thick on a mirror, with no reflection at its front, absorbs 2.0. With only the radiative loss of a perfect absorber with that gap, a film's efficiency would be 4.7%.", "The remaining notes are on the crystal's structure and ground state.", "Its volume ends 5% smaller than in the measured structure from which it began.", "The crystal's strongest bonds, judged by their lengths, formed layers before its relaxation, and now form a three-dimensional network."]}, "run_times": {"this_property": ["HSE06 single point with band energies (62 atoms, 18 k-points, bands at 6 k-points): 46 s on 32 vCPUs (AMD EPYC).", "r²SCAN+rVV10 single point with independent-particle optics (62 atoms, 32 k-points, 16-point k-mesh for the optics, 289 bands, k·p interpolation between the k-points): 78 s on 16 vCPUs (AMD EPYC).", "r²SCAN+rVV10 single point with independent-particle optics (62 atoms, 32 k-points, 1 k-point for the optics, 81 empty bands): 57 s on 16 vCPUs (AMD EPYC).", "Together these used 61 vCPU-minutes."]}}